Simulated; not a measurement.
{"material": "amorphous SiO₂/largely crystalline HfO₂ with an oxide layer of 75% Be and 25% Sc", "family": "dipole layers between amorphous silica and largely crystalline hafnia", "design": {"dopant": "Sc", "codopant": "Be", "share": 75}, "added_cations_1e14_per_cm2": {"Be": 5.44, "Sc": 1.81}, "method": "Learned potentials made this structure. NEP89 quenched the two films, and PET-MAD relaxed them, and then, with every mass set to 25 u, melted the middle of the stack at 5000 K, held it at 3200 K for 4.5 ps, cooled it to 1400 K in 9 ps and then to 100 K, and relaxed it. r²SCAN at 500 eV (PAW, Γ point, dipole correction) then relaxed it for up to 12 steps, towards 0.12 eV/Å. Atoms tagged 0 stayed where the potentials put them, and those tagged 2 moved as one body. The undoped stacks' and crystalline oxides' values were calculated beforehand in the DFT code, with the same PAW files. A threshold shift is the vacuum step of a blank, which is the same stack with a layer of HfO₂, less this stack's.", "check_against_measurements": "This method missed its check: for six elements, differences between mean shifts were 0.32 V off, where 0.25 was allowed and predicting no change gives 0.44. That supports a large change's direction, and not its size. The other quantities are unchecked. No measured shift was compared for Be. Measured with Sc alone, in other stacks: −0.05 V for a whole film of its oxide, with fixed charge taken out (Adachi et al., ECS Transactions 11(4), 157, 2007).", "limits": "There is no silicon channel, gate metal or fixed charge, and the layer was put at the interface by hand. The potentials have no explicit long-range electrostatics. PET-MAD's energies favour large dipoles more than r²SCAN's do, so it probably exaggerates differences between layers. The slab's free faces can set its gap. The melt's height is fixed by an assumed volume for each oxide, which the added thickness mostly repeats.", "note": "This is one small glass. Its step scatters from glass to glass by 0.6 to 1.2 V, depending on the layer, so only the mean of many is a prediction. A state's shares are as the DFT code divides it among the atoms, and another division would give other shares.", "zero_of_the_shifts": "The blank only adds HfO₂ to HfO₂, which should shift nothing, yet its vacuum step lies 0.26 ± 0.05 V from that of the stack with no layer, for an unknown cause. So the zero of these shifts is unsure by about that much, and those from the blank were mostly more negative than the measured ones.", "threshold_shift_of_all_cells_V": {"mean": 0.051, "standard_error": 0.065, "cells": 128, "mean_from_the_stack_with_no_layer": 0.316}, "r2SCAN": {"vacuum_step_hafnia_less_silica_eV": -1.76, "slab_gap_eV": 3.827, "highest_filled_state_shares": {"Si": 0.02, "O": 0.93, "Hf": 0.03, "Be": 0.02, "Sc": 0.0}, "lowest_empty_state_shares": {"Si": 0.0, "O": 0.43, "Hf": 0.47, "Be": 0.02, "Sc": 0.07}, "threshold_shift_V": 0.233, "largest_force_left_eV_per_angstrom": 0.907, "dopants": {"Be": {"effective_coordination_number": 3.04, "oxygen_bond_angstrom": 1.566, "share_of_its_oxygens_on_Si": 0.44, "share_of_its_oxygens_on_Hf": 0.61}, "Sc": {"effective_coordination_number": 5.24, "oxygen_bond_angstrom": 2.124, "share_of_its_oxygens_on_Si": 0.09, "share_of_its_oxygens_on_Hf": 0.91}}, "Si_O_Si_bridges": 43, "oxygens_on_one_Si": 10, "O_O_bonds": 0}, "structure_from_the_learned_potentials": {"cell_angstrom": [10.5, 10.5, 28.0], "elements": "Si Si O O Si O Si O Si Si O O O O O O Si O O Si O O Si O O O O O Si O O O O Si O O Si Si O O Si O Si Si O O Si Si O O O O O O Si O O O O O O O Si O O Si O Si Si O O Si O O O Hf Hf O Hf Hf O Hf Hf O O O O O O Hf O O O O O O O O O Hf Hf O O O Hf Hf O O O Hf O O O O Hf O Hf O O Hf Hf O Hf Hf Hf Hf O O O O O Hf O Hf O O O O O Hf O O O Hf O Be Be Be O Sc O O O Be Sc Be Be O O O O", "tags": "10101111000111100010000110110000000110011110001110101001110001100001000111221222111212212211122122212112111212222121112212112121112222112121112211111111111111111", "positions_angstrom": [[9.708, 4.044, 11.488], [3.743, 7.962, 6.275], [10.303, 9.813, 10.218], [6.683, 7.696, 8.17], [8.885, 7.131, 11.968], [1.36, 7.9, 9.588], [4.633, 9.579, 13.7], [2.696, 5.613, 9.278], [7.82, 4.75, 7.328], [2.595, 2.684, 7.605], [5.491, 1.182, 6.442], [9.504, 2.071, 15.182], [2.753, 2.396, 11.897], [2.242, 10.354, 11.299], [6.288, 9.585, 10.218], [7.615, 5.301, 8.847], [2.109, 6.927, 8.585], [10.08, 1.79, 8.441], [6.054, 6.926, 10.535], [6.416, 6.373, 9.055], [4.412, 10.348, 8.404], [3.906, 3.559, 7.924], [4.159, 0.345, 6.867], [5.939, 9.901, 14.656], [5.077, 8.715, 12.384], [9.396, 4.462, 7.165], [8.641, 2.879, 11.407], [4.603, 0.969, 10.786], [6.806, 7.455, 6.559], [1.114, 6.364, 7.453], [6.284, 1.548, 8.938], [2.072, 2.208, 9.041], [2.573, 7.153, 5.423], [4.028, 4.717, 9.045], [5.128, 5.672, 8.392], [0.078, 3.935, 10.083], [10.314, 8.354, 9.593], [6.64, 1.864, 7.373], [7.368, 5.939, 6.303], [8.348, 5.56, 14.541], [7.156, 0.51, 14.617], [8.572, 5.497, 11.877], [0.622, 0.074, 11.399], [9.496, 8.738, 6.631], [3.752, 9.564, 5.975], [1.523, 3.654, 6.931], [3.363, 0.907, 11.794], [0.523, 2.411, 9.614], [4.208, 4.208, 10.597], [0.493, 5.216, 5.235], [2.703, 7.597, 17.145], [6.892, 3.44, 7.096], [7.531, 0.938, 13.139], [9.544, 8.254, 8.192], [1.056, 6.641, 5.861], [9.576, 7.312, 10.558], [7.6, 8.095, 12.136], [0.385, 1.605, 10.995], [3.296, 7.754, 7.84], [2.926, 1.389, 6.714], [8.011, 1.134, 6.975], [0.137, 10.13, 12.844], [3.634, 3.746, 12.071], [10.473, 7.84, 5.678], [5.292, 7.533, 5.943], [9.605, 1.288, 6.947], [10.063, 10.273, 6.565], [5.428, 0.324, 9.586], [0.107, 3.94, 6.227], [7.954, 8.522, 6.088], [10.096, 2.412, 5.839], [6.224, 8.37, 11.3], [8.544, 9.286, 18.554], [3.801, 2.757, 16.059], [2.073, 3.916, 20.948], [8.793, 0.415, 22.329], [4.515, 4.323, 14.712], [4.791, 7.421, 20.754], [3.546, 0.417, 22.339], [6.207, 2.167, 21.229], [8.805, 2.144, 18.486], [4.252, 7.234, 15.748], [9.954, 3.829, 18.58], [10.044, 3.92, 20.743], [0.832, 2.014, 19.098], [10.042, 0.418, 20.747], [4.842, 2.171, 22.705], [5.704, 8.958, 19.114], [4.792, 0.421, 20.751], [0.96, 5.667, 21.229], [3.416, 5.377, 16.186], [8.614, 5.612, 19.036], [8.254, 10.247, 15.62], [10.041, 7.419, 20.744], [2.072, 7.419, 20.949], [0.149, 0.364, 16.863], [10.09, 2.17, 22.703], [7.65, 9.168, 22.753], [7.649, 5.663, 22.758], [4.352, 0.023, 18.684], [6.207, 9.167, 21.231], [1.124, 3.745, 17.263], [4.006, 1.982, 18.545], [2.399, 2.168, 22.765], [9.666, 6.846, 15.296], [8.17, 3.438, 15.294], [2.771, 10.432, 17.465], [2.4, 9.168, 22.764], [0.214, 7.192, 17.098], [3.544, 7.418, 22.341], [7.322, 0.417, 20.938], [4.792, 3.925, 20.754], [2.072, 0.418, 20.951], [0.633, 9.099, 18.933], [0.959, 2.167, 21.233], [6.495, 3.56, 18.365], [9.777, 0.495, 18.701], [5.922, 6.076, 19.118], [10.091, 9.164, 22.704], [8.796, 7.414, 22.33], [7.054, 5.375, 17.652], [7.648, 2.165, 22.752], [1.316, 9.065, 16.971], [9.519, 7.378, 18.707], [0.958, 9.167, 21.232], [5.525, 2.451, 17.103], [7.322, 3.918, 20.939], [5.078, 6.162, 14.335], [7.478, 3.575, 13.434], [8.909, 4.467, 16.9], [7.318, 7.415, 20.945], [3.544, 3.917, 22.34], [10.091, 5.665, 22.7], [8.795, 3.915, 22.328], [0.755, 5.662, 19.015], [9.808, 7.534, 13.263], [4.842, 5.668, 22.715], [3.622, 8.765, 14.649], [2.399, 5.668, 22.76], [1.641, 5.677, 17.023], [0.146, 4.34, 12.745], [6.184, 4.268, 15.998], [4.844, 9.17, 22.71], [6.205, 5.665, 21.237], [4.908, 3.427, 12.997], [1.254, 4.852, 13.632], [7.896, 4.985, 13.206], [9.569, 0.691, 15.749], [0.817, 5.638, 15.077], [2.283, 2.078, 17.439], [5.746, 7.565, 16.927], [2.772, 4.674, 13.19], [3.935, 0.452, 13.242], [5.322, 7.45, 19.262], [7.058, 9.087, 17.166], [0.019, 8.936, 13.687], [7.802, 2.334, 12.54], [6.749, 1.861, 15.497], [0.302, 8.698, 15.178], [8.259, 7.244, 16.898], [5.839, 0.407, 17.479]]}, "structure_after_r2SCAN": {"cell_angstrom": [10.5, 10.5, 28.0], "elements": "Si Si O O Si O Si O Si Si O O O O O O Si O O Si O O Si O O O O O Si O O O O Si O O Si Si O O Si O Si Si O O Si Si O O O O O O Si O O O O O O O Si O O Si O Si Si O O Si O O O Hf Hf O Hf Hf O Hf Hf O O O O O O Hf O O O O O O O O O Hf Hf O O O Hf Hf O O O Hf O O O O Hf O Hf O O Hf Hf O Hf Hf Hf Hf O O O O O Hf O Hf O O O O O Hf O O O Hf O Be Be Be O Sc O O O Be Sc Be Be O O O O", "tags": "10101111000111100010000110110000000110011110001110101001110001100001000111221222111212212211122122212112111212222121112212112121112222112121112211111111111111111", "positions_angstrom": [[9.684, 4.025, 11.535], [3.743, 7.962, 6.275], [10.232, 9.658, 10.388], [6.683, 7.696, 8.17], [9.014, 7.042, 11.931], [1.373, 7.916, 9.576], [4.93, 9.526, 13.696], [2.708, 5.624, 9.311], [7.82, 4.75, 7.328], [2.595, 2.684, 7.605], [5.491, 1.182, 6.442], [10.22, 1.746, 14.844], [2.84, 2.22, 11.869], [2.247, 10.238, 11.304], [6.435, 9.564, 10.122], [7.615, 5.301, 8.847], [2.109, 6.927, 8.585], [10.08, 1.79, 8.441], [6.137, 6.921, 10.547], [6.416, 6.373, 9.055], [4.412, 10.348, 8.404], [3.906, 3.559, 7.924], [4.159, 0.345, 6.867], [6.291, 9.914, 14.53], [5.32, 8.689, 12.361], [9.396, 4.462, 7.165], [8.56, 2.925, 11.398], [4.678, 0.747, 10.845], [6.806, 7.455, 6.559], [1.114, 6.364, 7.453], [6.284, 1.548, 8.938], [2.072, 2.208, 9.041], [2.573, 7.153, 5.423], [4.028, 4.717, 9.045], [5.128, 5.672, 8.392], [0.078, 3.892, 10.138], [10.307, 8.277, 9.602], [6.64, 1.864, 7.373], [7.368, 5.939, 6.303], [8.82, 5.363, 14.588], [7.683, 0.306, 14.449], [8.598, 5.451, 12.009], [0.631, 0.004, 11.45], [9.496, 8.738, 6.631], [3.752, 9.564, 5.975], [1.523, 3.654, 6.931], [3.417, 0.722, 11.827], [0.524, 2.376, 9.639], [4.313, 4.076, 10.496], [0.493, 5.216, 5.235], [3.623, 7.154, 16.822], [6.892, 3.44, 7.096], [7.778, 0.925, 12.987], [9.544, 8.254, 8.192], [1.056, 6.641, 5.861], [9.649, 7.095, 10.471], [7.821, 8.13, 12.034], [0.373, 1.516, 10.988], [3.296, 7.754, 7.84], [2.926, 1.389, 6.714], [8.011, 1.134, 6.975], [0.273, 10.064, 12.941], [3.795, 3.536, 11.944], [10.473, 7.84, 5.678], [5.292, 7.533, 5.943], [9.605, 1.288, 6.947], [10.063, 10.273, 6.565], [5.481, 0.272, 9.56], [0.107, 3.94, 6.227], [7.954, 8.522, 6.088], [10.096, 2.412, 5.839], [6.423, 8.376, 11.23], [9.479, 8.943, 18.344], [4.724, 2.418, 15.873], [3.049, 3.531, 20.676], [9.769, 0.03, 22.058], [5.494, 3.797, 14.474], [5.767, 7.036, 20.482], [4.522, 0.032, 22.067], [7.183, 1.782, 20.957], [9.795, 1.742, 18.291], [5.14, 6.848, 15.315], [10.886, 3.438, 18.312], [11.02, 3.535, 20.471], [1.821, 1.617, 18.813], [11.018, 0.033, 20.475], [5.818, 1.786, 22.434], [6.596, 8.56, 18.808], [5.768, 0.036, 20.479], [1.936, 5.282, 20.957], [4.254, 5.051, 15.64], [9.633, 5.214, 18.787], [8.853, 9.911, 15.251], [11.017, 7.034, 20.472], [3.048, 7.034, 20.677], [0.913, -0.082, 16.456], [11.066, 1.785, 22.432], [8.626, 8.783, 22.481], [8.626, 5.278, 22.486], [5.212, -0.339, 18.44], [7.183, 8.782, 20.959], [2.035, 3.392, 16.969], [4.872, 1.612, 18.373], [3.375, 1.783, 22.493], [10.345, 6.552, 15.108], [8.995, 3.198, 14.958], [3.646, 10.104, 17.181], [3.376, 8.783, 22.492], [1.106, 6.871, 16.8], [4.52, 7.033, 22.069], [8.298, 0.032, 20.666], [5.768, 3.54, 20.482], [3.048, 0.033, 20.679], [1.62, 8.734, 18.595], [1.935, 1.782, 20.961], [7.516, 3.173, 18.277], [10.78, 0.091, 18.39], [6.867, 5.732, 18.822], [11.067, 8.779, 22.432], [9.772, 7.029, 22.058], [8.034, 4.998, 17.423], [8.625, 1.78, 22.48], [2.278, 8.687, 16.524], [10.505, 7.026, 18.466], [1.934, 8.782, 20.96], [6.437, 2.166, 17.061], [8.298, 3.533, 20.667], [6.195, 5.698, 13.928], [7.426, 3.549, 13.553], [9.77, 3.99, 16.644], [8.295, 7.03, 20.674], [4.52, 3.532, 22.068], [11.067, 5.28, 22.429], [9.771, 3.53, 22.056], [1.736, 5.317, 18.713], [10.039, 7.409, 13.156], [5.818, 5.283, 22.443], [4.128, 8.499, 14.661], [3.375, 5.283, 22.488], [2.507, 5.334, 16.672], [0.181, 4.118, 12.813], [6.944, 3.98, 16.0], [5.82, 8.785, 22.438], [7.181, 5.28, 20.965], [5.122, 3.035, 12.706], [1.558, 4.56, 13.427], [7.683, 5.159, 13.472], [10.293, 0.325, 15.343], [1.391, 5.272, 14.874], [3.212, 1.744, 17.158], [6.587, 7.293, 16.478], [2.991, 4.561, 12.881], [3.98, 0.251, 13.299], [6.235, 7.068, 19.004], [7.916, 8.756, 17.025], [0.343, 8.734, 13.56], [7.676, 2.367, 12.466], [7.605, 1.638, 15.44], [1.054, 8.318, 14.848], [9.114, 6.904, 16.813], [6.74, 0.088, 17.335]]}, "run_times": ["melt and quench of 2 cells with the learned potential PET-MAD, 64 runs (161 atoms): 1,920 to 4,810 s each on 4 vCPUs (AMD EPYC, Intel Xeon).", "r²SCAN relaxation, 128 runs (161 atoms): 111 to 1,269 s each on 16 vCPUs (AMD EPYC, Intel Xeon).", "HSE06 single point, 4 runs (161 atoms): 605 to 812 s each on 16 vCPUs (AMD EPYC, Intel Xeon)."]}